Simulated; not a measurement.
{"subject": "A step of wet etching: the Si–O bond of Si(OH)₃–OSi(OH)₃, attacked in water by H₃O⁺ (hydrolysis), with 4 further water molecules", "context": "The cluster is a free molecule that stands for one site of SiO₂, with no lattice to hold it. The etchant is met in acid baths. Clusters and etchants are crossed systematically, so this needn't be a workable etch, and one step's rate isn't a film's etch rate.", "cluster_smiles": "O[Si](O)(O)[O:2][Si:1](O)(O)O", "etchant_smiles": "[OH3+:3]", "numbered_atoms": "1 is the centre, 2 leaves it, and 3 or an atom like it attacks. Protons on N, O, S and halogens are free to move, so the names are of the starting forms.", "total_charge": 1, "method": {"search": "A learned potential (OrbMol-v2), with a correction for the solvent that we fitted to DFT, searched at random for the complexes, intermediates and saddles, with protons passing directly or by way of the other molecules. It kept only paths on which the named etchant breaks the named bond, though a water may bind the centre too, and which leave the cluster's other bonds whole. So an attack by another of the molecules, on another bond or on a capping group may be faster. Most of that search ran on a quicker network that we taught to copy the potential, which then refined the lowest. All structures are closed shells, so no path by way of radicals, or of the solid's own electrons and holes, was searched.", "structures_and_vibrations": "B3LYP-D4 in PySCF, in a C-PCM continuum of water with SMD's radii (but at least 2 Å for metals), then converged the lowest candidates, followed each saddle downhill to both its ends by relaxations in short steps, and gave the vibrations, by differences of its forces. Its basis is def2-SVP on H to F, and def2-TZVP on heavier atoms without the main groups' f functions, with diffuse functions on N, chalcogens and halogens. Every structure, vibration and energy here is from DFT or beyond. ", "energies": "Final energies are single points by PySCF, in the def2-TZVPD basis with density fitting, in SMD's continuum of water at 25 °C, with SMD18's radii for Br and I and at least 2 Å for each metal. Elements past Kr have def2's scalar-relativistic core potentials, and there is no other relativity, no spin–orbit coupling and no counterpoise correction. The second continuum is C-PCM, with 1.2 times the van der Waals radii (1.32 Å for H, and at least 2.4 Å for metals) and no surface tensions. The values in a vacuum are on the same structures. There most ions with two or more negative charges don't bind their last electrons, which only the basis holds in. CCSD(T) is a composite estimate of its basis limit in a vacuum, with ωB97M-V's solvation energy added: Hartree–Fock in quadruple zeta, MP2's correlation extrapolated from triple and quadruple zeta (both by PySCF), and Psi4's DLPNO-CCSD(T) less its local MP2 in triple zeta, with its normal cut-offs, but for a tight one on pairs and looser ones on triples. The bases are jun-cc-pV(n+d)Z for H, B to F and Al to Cl, cc-pwCVnZ for the d block, and aug-cc-pwCVnZ less its highest diffuse shell for the heavier p block, with core potentials from Cu on. The d block's outer cores and the heavier p block's d shells are correlated, and other cores are frozen. On 14 small reactions of ours, the local approximation was 0.014 eV (0.6% of their mean size) from canonical CCSD(T) on average, and at most 0.04 eV (3%), and bound every complex a little too weakly.", "charges_and_bond_orders": "Charges, Wiberg's bond orders (both in intrinsic atomic orbitals) and frontier levels are ωB97M-V's in SMD. Atoms are numbered by their lines in that point's own structure, and angles are in degrees.", "free_energies": "A free energy adds to each method's energy the zero-point and thermal terms of a rigid rotor and harmonic oscillator, with Grimme's free-rotor entropy for soft modes, at 1 mol/L. Each state is the lowest arrangement that was found for it, with no symmetry number or entropy of conformers, so values are for one bond. Changes of conformer and of hydrogen bonds, the moves of protons away from an intermediate's centre or within the reactants' and products' complexes, and a metal's uptake of water are all taken to be fast.", "barriers_and_rates": "The barrier is the largest rise in free energy along the path, from the separate reactants, their complex, or any intermediate that is reached before that rise's top. B3LYP-D4, with estimated thermal terms, judges which minima off the path are so reached. But where such a minimum seemed deep enough to raise the barrier, and its way in lay within about 30 kJ/mol of that top, ωB97M-V at 25 °C settles it for all methods. Every method's barrier is along the path that is lowest by ωB97M-V, which needn't be its own lowest. Rates are Eyring's, with no tunnelling or recrossing. The continuum is that of pure water at 25 °C at every temperature, which is a rough stand-in for a hot or concentrated bath, and its own entropy is counted in the energy. Bringing molecules together costs a gas's entropy here, so a barrier from the separate reactants probably grows too fast with temperature, by roughly 15 kJ/mol in 100 K, and these rates give no reliable activation energy."}, "known_errors": "These calculations missed their check against measurements, in every method. On 31 measured rates of molecules in water, ωB97M-V's barriers are 13 kJ/mol (17%) off on average, which is over a hundredfold in rate. It orders 49 of 53 clearly different pairs of molecules' rates rightly, but its differences are about as far off as the measured ones are large. Against 19 etch rates of Si, Ge and their compounds, each taken as one site's barrier, it's 27 kJ/mol (30%) off, and orders only 16 of 21 clear pairs rightly, so it doesn't predict selectivities. Its 22 activation energies are 30 kJ/mol (51%) too low on average. No molecule tested an oxidation, fluoride's attack on Si, or any bond of Si or Ge but Si–O, and nothing tested HfO₂, ZrO₂, a low-k film or any III–V compound but AlN. For Si–O bonds, ωB97M-V's barriers are 13 kJ/mol (19%) too high on average for four methylsiloxanes with H₃O⁺ and OH⁻, but 30 (30%) too low against six etch rates of silica. H₃O⁺ has to stay beside the bond, and one of its own few waters attacks, so its barrier is probably higher than in a bath. Water's own path also runs in such a bath, so a barrier above water's doesn't mean that this etchant slows the step. In our own tests, three new searches in place of the one, with an earlier and less thorough way of following them up, moved 102 barriers by 4 kJ/mol (6%) on average, 13 of them by over 10, and by at most 26. Converging and vibrating the structures again in a triple-zeta basis on every atom moved 21 smaller cases' barriers by 1.2 kJ/mol (1.4%) on average, and by at most 4. The forces leave out the grid's response. Adding it, on a finer grid, moved 34 structures' free energies by 0.3 kJ/mol on average (0.4% of a typical barrier), and by at most 3.", "separate_reactants": {"about": "The zero of every level is the cluster alone at 1 mol/L, and the etchant together with its waters at 1 mol/L, each in the continuum.", "cluster": {"centre": "Si6", "centre's_charge": 1.98, "centre's_neighbours": [{"atoms": "Si6–O5", "group": "O(Si), which leaves", "length_ang": 1.624, "bond_order": 0.7, "charge": -1.03, "hydrogen_bonds_accepted": 0}, {"atoms": "Si6–O7", "group": "OH", "length_ang": 1.631, "bond_order": 0.75, "charge": -0.92, "hydrogen_bonds_accepted": 0, "angle_from_the_leaving_atom": 113}, {"atoms": "Si6–O8", "group": "OH", "length_ang": 1.633, "bond_order": 0.75, "charge": -0.92, "hydrogen_bonds_accepted": 0, "angle_from_the_leaving_atom": 106}, {"atoms": "Si6–O9", "group": "OH", "length_ang": 1.634, "bond_order": 0.76, "charge": -0.92, "hydrogen_bonds_accepted": 0, "angle_from_the_leaving_atom": 110}], "highest_filled_eV": -11.518, "lowest_empty_eV": 0.468}, "etchant_with_its_waters": {"molecules": "H₃O⁺ + 4 H₂O", "highest_filled_eV": -11.973}}, "mechanism": "associative: the centre takes a new group, and the bond breaks afterwards", "lowest_path_found": [{"point": "the reactants' complex", "molecules": "Si₂H₆O₇ + H₃O⁺ + 4 H₂O", "free_energy_at_25_C_kJ_per_mol": {"ωB97M-V": 12.4, "PBE0-D3(BJ)": 2.5, "r²SCAN-D4": 3.6, "LC-ωPBE-D3(BJ)": 12.6, "ωB97M-V in C-PCM": 12.7}, "energy_without_thermal_terms_by_ωB97M-V_kJ_per_mol": -57.9, "centre": "Si6", "centre's_charge": 1.97, "centre's_neighbours": [{"atoms": "Si6–O5", "group": "O(Si), which leaves", "length_ang": 1.619, "bond_order": 0.71, "charge": -1.02, "hydrogen_bonds_accepted": 0}, {"atoms": "Si6–O7", "group": "OH", "length_ang": 1.629, "bond_order": 0.77, "charge": -0.91, "hydrogen_bonds_accepted": 0, "angle_from_the_leaving_atom": 113}, {"atoms": "Si6–O8", "group": "OH", "length_ang": 1.655, "bond_order": 0.69, "charge": -0.87, "hydrogen_bonds_accepted": 1, "angle_from_the_leaving_atom": 103}, {"atoms": "Si6–O9", "group": "OH", "length_ang": 1.619, "bond_order": 0.79, "charge": -0.93, "hydrogen_bonds_accepted": 0, "angle_from_the_leaving_atom": 113}]}, {"point": "saddle 1", "what": "Between the two ends of its descents, Si6–O11 forms.", "unstable_mode_per_cm": "174i", "that_mode_mostly_changes": ["Si6–O11"], "free_energy_at_25_C_kJ_per_mol": {"ωB97M-V": 66.7, "PBE0-D3(BJ)": 65.1, "r²SCAN-D4": 61.6, "LC-ωPBE-D3(BJ)": 70.2, "ωB97M-V in C-PCM": 63.5}, "energy_without_thermal_terms_by_ωB97M-V_kJ_per_mol": -11.2, "centre": "Si6", "centre's_charge": 1.92, "centre's_neighbours": [{"atoms": "Si6–O5", "group": "O(Si), which leaves", "length_ang": 1.625, "bond_order": 0.7, "charge": -1.01, "hydrogen_bonds_accepted": 0}, {"atoms": "Si6–O7", "group": "OH", "length_ang": 1.64, "bond_order": 0.76, "charge": -0.9, "hydrogen_bonds_accepted": 0, "angle_from_the_leaving_atom": 117}, {"atoms": "Si6–O8", "group": "OH", "length_ang": 1.658, "bond_order": 0.71, "charge": -0.88, "hydrogen_bonds_accepted": 1, "angle_from_the_leaving_atom": 116}, {"atoms": "Si6–O9", "group": "OH", "length_ang": 1.703, "bond_order": 0.63, "charge": -0.86, "hydrogen_bonds_accepted": 1, "angle_from_the_leaving_atom": 96}, {"atoms": "Si6–O11", "group": "OH₂", "length_ang": 2.294, "bond_order": 0.21, "charge": -0.73, "hydrogen_bonds_accepted": 0, "angle_from_the_leaving_atom": 84}]}, {"point": "intermediate 1", "what": "an adduct", "molecules": "Si₂H₈O₈ + H₃O⁺ + 3 H₂O", "free_energy_at_25_C_kJ_per_mol": {"ωB97M-V": 60.8, "PBE0-D3(BJ)": 58.7, "r²SCAN-D4": 53.9, "LC-ωPBE-D3(BJ)": 62.0, "ωB97M-V in C-PCM": 61.6}, "energy_without_thermal_terms_by_ωB97M-V_kJ_per_mol": -17.2, "centre": "Si6", "centre's_charge": 1.9, "centre's_neighbours": [{"atoms": "Si6–O5", "group": "O(Si), which leaves", "length_ang": 1.636, "bond_order": 0.69, "charge": -1.02, "hydrogen_bonds_accepted": 0}, {"atoms": "Si6–O7", "group": "OH", "length_ang": 1.648, "bond_order": 0.75, "charge": -0.9, "hydrogen_bonds_accepted": 0, "angle_from_the_leaving_atom": 120}, {"atoms": "Si6–O8", "group": "OH", "length_ang": 1.669, "bond_order": 0.7, "charge": -0.89, "hydrogen_bonds_accepted": 1, "angle_from_the_leaving_atom": 116}, {"atoms": "Si6–O9", "group": "OH", "length_ang": 1.742, "bond_order": 0.56, "charge": -0.82, "hydrogen_bonds_accepted": 1, "angle_from_the_leaving_atom": 93}, {"atoms": "Si6–O11", "group": "OH₂", "length_ang": 2.029, "bond_order": 0.33, "charge": -0.7, "hydrogen_bonds_accepted": 0, "angle_from_the_leaving_atom": 89}]}, {"point": "saddle 2", "what": "Between the two ends of its descents, H29 moves from O14 to O5.", "unstable_mode_per_cm": "343i", "that_mode_mostly_changes": ["O14–H29", "O5–H29"], "free_energy_at_25_C_kJ_per_mol": {"ωB97M-V": 71.2, "PBE0-D3(BJ)": 71.7, "r²SCAN-D4": 66.3, "LC-ωPBE-D3(BJ)": 71.5, "ωB97M-V in C-PCM": 71.4}, "energy_without_thermal_terms_by_ωB97M-V_kJ_per_mol": 6.2, "note": "By ωB97M-V, with the thermal terms, it lies under a neighbouring minimum, and so is no barrier from that side.", "centre": "Si6", "centre's_charge": 1.89, "centre's_neighbours": [{"atoms": "Si6–O5", "group": "OH(Si), which leaves", "length_ang": 1.849, "bond_order": 0.44, "charge": -0.9, "hydrogen_bonds_accepted": 0}, {"atoms": "Si6–O7", "group": "OH₂", "length_ang": 1.893, "bond_order": 0.4, "charge": -0.69, "hydrogen_bonds_accepted": 0, "angle_from_the_leaving_atom": 178}, {"atoms": "Si6–O8", "group": "OH", "length_ang": 1.639, "bond_order": 0.76, "charge": -0.93, "hydrogen_bonds_accepted": 0, "angle_from_the_leaving_atom": 94}, {"atoms": "Si6–O9", "group": "OH", "length_ang": 1.66, "bond_order": 0.7, "charge": -0.89, "hydrogen_bonds_accepted": 1, "angle_from_the_leaving_atom": 89}, {"atoms": "Si6–O13", "group": "OH", "length_ang": 1.653, "bond_order": 0.73, "charge": -0.91, "hydrogen_bonds_accepted": 0, "angle_from_the_leaving_atom": 92}], "other_changing_bonds": [{"atoms": "O5–H29", "length_ang": 1.152, "bond_order": 0.47}, {"atoms": "O14–H29", "length_ang": 1.271, "bond_order": 0.36}]}, {"point": "intermediate 2", "what": "an adduct", "molecules": "Si₂H₉O₈⁺ + 4 H₂O", "free_energy_at_25_C_kJ_per_mol": {"ωB97M-V": 72.1, "PBE0-D3(BJ)": 73.7, "r²SCAN-D4": 69.0, "LC-ωPBE-D3(BJ)": 73.2, "ωB97M-V in C-PCM": 70.2}, "energy_without_thermal_terms_by_ωB97M-V_kJ_per_mol": 5.4, "centre": "Si6", "centre's_charge": 1.89, "centre's_neighbours": [{"atoms": "Si6–O5", "group": "OH(Si), which leaves", "length_ang": 1.881, "bond_order": 0.41, "charge": -0.87, "hydrogen_bonds_accepted": 0}, {"atoms": "Si6–O7", "group": "OH₂", "length_ang": 1.871, "bond_order": 0.42, "charge": -0.69, "hydrogen_bonds_accepted": 0, "angle_from_the_leaving_atom": 178}, {"atoms": "Si6–O8", "group": "OH", "length_ang": 1.637, "bond_order": 0.77, "charge": -0.93, "hydrogen_bonds_accepted": 0, "angle_from_the_leaving_atom": 93}, {"atoms": "Si6–O9", "group": "OH", "length_ang": 1.658, "bond_order": 0.71, "charge": -0.89, "hydrogen_bonds_accepted": 1, "angle_from_the_leaving_atom": 88}, {"atoms": "Si6–O13", "group": "OH", "length_ang": 1.65, "bond_order": 0.74, "charge": -0.91, "hydrogen_bonds_accepted": 0, "angle_from_the_leaving_atom": 91}]}, {"point": "saddle 3", "what": "Between the two ends of its descents, H27 moves from O12 to O11.", "unstable_mode_per_cm": "540i", "that_mode_mostly_changes": ["O12–H27", "O11–H27"], "free_energy_at_25_C_kJ_per_mol": {"ωB97M-V": 75.0, "PBE0-D3(BJ)": 72.8, "r²SCAN-D4": 66.3, "LC-ωPBE-D3(BJ)": 73.3, "ωB97M-V in C-PCM": 72.2}, "energy_without_thermal_terms_by_ωB97M-V_kJ_per_mol": 11.2, "note": "By ωB97M-V, with the thermal terms, it lies under a neighbouring minimum, and so is no barrier from that side.", "centre": "Si6", "centre's_charge": 1.89, "centre's_neighbours": [{"atoms": "Si6–O5", "group": "OH(Si), which leaves", "length_ang": 1.923, "bond_order": 0.37, "charge": -0.85, "hydrogen_bonds_accepted": 0}, {"atoms": "Si6–O7", "group": "OH", "length_ang": 1.658, "bond_order": 0.71, "charge": -0.89, "hydrogen_bonds_accepted": 0, "angle_from_the_leaving_atom": 85}, {"atoms": "Si6–O8", "group": "OH", "length_ang": 1.666, "bond_order": 0.69, "charge": -0.88, "hydrogen_bonds_accepted": 1, "angle_from_the_leaving_atom": 86}, {"atoms": "Si6–O9", "group": "OH", "length_ang": 1.648, "bond_order": 0.75, "charge": -0.9, "hydrogen_bonds_accepted": 0, "angle_from_the_leaving_atom": 90}, {"atoms": "Si6–O12", "group": "OH₂", "length_ang": 1.787, "bond_order": 0.51, "charge": -0.77, "hydrogen_bonds_accepted": 0, "angle_from_the_leaving_atom": 178}], "other_changing_bonds": [{"atoms": "O11–H27", "length_ang": 1.211, "bond_order": 0.41}, {"atoms": "O12–H27", "length_ang": 1.203, "bond_order": 0.42}], "other_imaginary_modes_counted_as_real_per_cm": ["108i"]}, {"point": "intermediate 3", "what": "an adduct", "molecules": "Si₂H₈O₈ + H₃O⁺ + 3 H₂O", "free_energy_at_25_C_kJ_per_mol": {"ωB97M-V": 80.0, "PBE0-D3(BJ)": 80.6, "r²SCAN-D4": 75.2, "LC-ωPBE-D3(BJ)": 82.8, "ωB97M-V in C-PCM": 81.6}, "energy_without_thermal_terms_by_ωB97M-V_kJ_per_mol": 4.2, "centre": "Si6", "centre's_charge": 1.9, "centre's_neighbours": [{"atoms": "Si6–O5", "group": "OH(Si), which leaves", "length_ang": 2.014, "bond_order": 0.3, "charge": -0.86, "hydrogen_bonds_accepted": 0}, {"atoms": "Si6–O7", "group": "OH", "length_ang": 1.67, "bond_order": 0.69, "charge": -0.89, "hydrogen_bonds_accepted": 0, "angle_from_the_leaving_atom": 81}, {"atoms": "Si6–O8", "group": "OH", "length_ang": 1.701, "bond_order": 0.66, "charge": -0.94, "hydrogen_bonds_accepted": 0, "angle_from_the_leaving_atom": 175}, {"atoms": "Si6–O9", "group": "OH", "length_ang": 1.66, "bond_order": 0.72, "charge": -0.92, "hydrogen_bonds_accepted": 0, "angle_from_the_leaving_atom": 83}, {"atoms": "Si6–O12", "group": "OH", "length_ang": 1.68, "bond_order": 0.66, "charge": -0.85, "hydrogen_bonds_accepted": 1, "angle_from_the_leaving_atom": 83}]}, {"point": "saddle 4", "what": "Between the two ends of its descents, Si6–O5 breaks.", "unstable_mode_per_cm": "91i", "that_mode_mostly_changes": ["O5–Si6"], "free_energy_at_25_C_kJ_per_mol": {"ωB97M-V": 80.9, "PBE0-D3(BJ)": 82.0, "r²SCAN-D4": 76.9, "LC-ωPBE-D3(BJ)": 85.5, "ωB97M-V in C-PCM": 81.2}, "energy_without_thermal_terms_by_ωB97M-V_kJ_per_mol": 6.7, "centre": "Si6", "centre's_charge": 1.91, "centre's_neighbours": [{"atoms": "Si6–O5", "group": "OH(Si), which leaves", "length_ang": 2.185, "bond_order": 0.23, "charge": -0.87, "hydrogen_bonds_accepted": 0}, {"atoms": "Si6–O7", "group": "OH", "length_ang": 1.657, "bond_order": 0.7, "charge": -0.89, "hydrogen_bonds_accepted": 1, "angle_from_the_leaving_atom": 80}, {"atoms": "Si6–O8", "group": "OH", "length_ang": 1.683, "bond_order": 0.69, "charge": -0.93, "hydrogen_bonds_accepted": 0, "angle_from_the_leaving_atom": 176}, {"atoms": "Si6–O9", "group": "OH", "length_ang": 1.652, "bond_order": 0.73, "charge": -0.91, "hydrogen_bonds_accepted": 0, "angle_from_the_leaving_atom": 80}, {"atoms": "Si6–O12", "group": "OH", "length_ang": 1.674, "bond_order": 0.67, "charge": -0.86, "hydrogen_bonds_accepted": 1, "angle_from_the_leaving_atom": 80}]}, {"point": "the products' complex", "molecules": "2 SiH₄O₄ + H₃O⁺ + 3 H₂O", "energy_without_thermal_terms_by_ωB97M-V_kJ_per_mol": -38.7, "centre": "Si6", "centre's_charge": 1.95, "centre's_neighbours": [{"atoms": "Si6–O5", "group": "OH(Si), which leaves", "length_ang": 3.635, "bond_order": 0, "charge": -0.91, "hydrogen_bonds_accepted": 1}, {"atoms": "Si6–O7", "group": "OH", "length_ang": 1.622, "bond_order": 0.78, "charge": -0.93, "hydrogen_bonds_accepted": 0}, {"atoms": "Si6–O8", "group": "OH", "length_ang": 1.634, "bond_order": 0.75, "charge": -0.91, "hydrogen_bonds_accepted": 0}, {"atoms": "Si6–O9", "group": "OH", "length_ang": 1.632, "bond_order": 0.77, "charge": -0.93, "hydrogen_bonds_accepted": 0}, {"atoms": "Si6–O11", "group": "OH", "length_ang": 1.657, "bond_order": 0.69, "charge": -0.88, "hydrogen_bonds_accepted": 1}]}], "barrier": {"range_over_the_methods_kJ_per_mol": 8.6, "that_range_as_percent_of_ωB97M-V's_barrier": 11, "by_ωB97M-V_it_runs": "from the separate reactants to saddle 4", "its_parts_by_ωB97M-V_kJ_per_mol": {"energy_in_a_vacuum": -57.3, "the_continuum": 64.0, "zero_point_energy": 12.9, "thermal_enthalpy": -5.7, "minus_T_times_entropy": 67.0}, "the_same_rise_by_the_structures'_B3LYP-D4_kJ_per_mol": 81.8}, "rates": [{"celsius": 25, "barrier_by_ωB97M-V_kJ_per_mol": 80.9, "log10_of_the_rate_per_second_with_1_mol_per_L_of_etchant": {"ωB97M-V": -1.4, "PBE0-D3(BJ)": -1.6, "r²SCAN-D4": -0.7, "LC-ωPBE-D3(BJ)": -2.2, "ωB97M-V in C-PCM": -1.5}, "log10_of_the_dilute_rate_constant_from_the_separate_reactants_by_ωB97M-V_L_per_mol_s": -1.4}, {"celsius": 80, "barrier_by_ωB97M-V_kJ_per_mol": 93.1, "log10_of_the_rate_per_second_with_1_mol_per_L_of_etchant": {"ωB97M-V": -0.9, "PBE0-D3(BJ)": -1.1, "r²SCAN-D4": -0.3, "LC-ωPBE-D3(BJ)": -1.6, "ωB97M-V in C-PCM": -1.0}}, {"celsius": 160, "barrier_by_ωB97M-V_kJ_per_mol": 110.8, "log10_of_the_rate_per_second_with_1_mol_per_L_of_etchant": {"ωB97M-V": -0.4, "PBE0-D3(BJ)": -0.5, "r²SCAN-D4": 0.1, "LC-ωPBE-D3(BJ)": -1.0, "ωB97M-V in C-PCM": -0.4}}], "another_path": {"mechanism": "associative: the centre takes a new group, and the bond breaks afterwards", "points": ["the reactants' complex", "saddle 1", "intermediate 1", "saddle 2", "intermediate 2", {"point": "saddle 5", "what": "Between the two ends of its descents, Si6–O5 breaks and H27 moves from O12 to O10.", "unstable_mode_per_cm": "346i", "that_mode_mostly_changes": ["O12–H27", "O10–H27"], "free_energy_at_25_C_kJ_per_mol": {"ωB97M-V": 83.5, "PBE0-D3(BJ)": 82.7, "r²SCAN-D4": 76.8, "LC-ωPBE-D3(BJ)": 85.1, "ωB97M-V in C-PCM": 84.6}, "energy_without_thermal_terms_by_ωB97M-V_kJ_per_mol": 17.0, "centre": "Si6", "centre's_charge": 1.9, "centre's_neighbours": [{"atoms": "Si6–O5", "group": "OH(Si), which leaves", "length_ang": 2.026, "bond_order": 0.32, "charge": -0.86, "hydrogen_bonds_accepted": 0}, {"atoms": "Si6–O7", "group": "OH", "length_ang": 1.646, "bond_order": 0.71, "charge": -0.91, "hydrogen_bonds_accepted": 0, "angle_from_the_leaving_atom": 85}, {"atoms": "Si6–O8", "group": "OH", "length_ang": 1.643, "bond_order": 0.77, "charge": -0.9, "hydrogen_bonds_accepted": 0, "angle_from_the_leaving_atom": 87}, {"atoms": "Si6–O9", "group": "OH", "length_ang": 1.669, "bond_order": 0.7, "charge": -0.88, "hydrogen_bonds_accepted": 1, "angle_from_the_leaving_atom": 84}, {"atoms": "Si6–O12", "group": "OH", "length_ang": 1.767, "bond_order": 0.53, "charge": -0.79, "hydrogen_bonds_accepted": 1, "angle_from_the_leaving_atom": 180}], "other_changing_bonds": [{"atoms": "O10–H27", "length_ang": 1.157, "bond_order": 0.47}, {"atoms": "O12–H27", "length_ang": 1.266, "bond_order": 0.36}]}, "the products' complex"], "barrier_at_25_C_kJ_per_mol": {"ωB97M-V": 83.5, "PBE0-D3(BJ)": 82.7, "r²SCAN-D4": 76.8, "LC-ωPBE-D3(BJ)": 85.1, "ωB97M-V in C-PCM": 84.6}}, "net_reaction": {"about": "That bond's reaction with the neutral reagent, between separate molecules in the continuum with no explicit water, each at 1 mol/L but for water, which is pure. Against eight measured equilibria, ωB97M-V's net reactions are 28 kJ/mol (109%) too favourable for the four in which HF replaces a borate's OH, and 6 (47%) off on average for the rest.", "smiles": "O + O[Si](O)(O)O[Si](O)(O)O >> O[Si](O)(O)O + O[Si](O)(O)O", "free_energy_at_25_C_kJ_per_mol": {"ωB97M-V": 0.0, "PBE0-D3(BJ)": 0.2, "r²SCAN-D4": -0.7, "LC-ωPBE-D3(BJ)": 1.8, "CCSD(T)": 1.7, "ωB97M-V in C-PCM": 1.0}, "energy_without_thermal_terms_by_ωB97M-V_kJ_per_mol": 18.4}, "other_saddles_or_held_points": {"about": "These are the structures' own B3LYP-D4 energies, with no thermal terms, above the reactants' complex. None is on the paths above.", "list": [{"between": ["intermediate 3", "intermediate 1"], "is_a_saddle": true, "energy_kJ_per_mol": 99.2, "changing_bonds_ang": ["O–H 1.06", "O–H 1.21", "O–H 1.44", "O–H 1.20"]}, {"between": ["intermediate 1", "an adduct"], "is_a_saddle": true, "energy_kJ_per_mol": 102.8, "changing_bonds_ang": ["O–H 1.19", "O–H 1.22"]}, {"between": ["intermediate 3", "an adduct"], "is_a_saddle": true, "energy_kJ_per_mol": 104.2, "changing_bonds_ang": ["O–H 1.20", "O–H 1.22"]}, {"between": ["the products' complex", "an adduct"], "is_a_saddle": true, "energy_kJ_per_mol": 105.3, "changing_bonds_ang": ["O–Si 1.94", "O–H 1.21", "O–H 1.06", "O–H 1.20", "O–H 1.43"]}, {"between": ["the products' complex", "intermediate 1"], "is_a_saddle": true, "energy_kJ_per_mol": 116.3, "changing_bonds_ang": ["O–Si 2.19", "O–H 1.04", "O–H 1.05", "O–H 1.49", "O–H 1.46"]}]}, "starts_in_the_search": 8754, "doubts": ["Some of these results are doubtful; see the notes after them."], "series": ["Si–OSi(OH)₃, with OH or F on the centre, in which what changes is the number of F groups on the centre", "Si(OH)–OSi(OH)₃, with OH or OSi(OH)₃ on the centre, in which what changes is the number of OSi(OH)₃ groups on the centre", "Si(OH)₃ bound to another Si through O, in which what changes is the group that leaves", "Si(OH)₃ bound to a glass's dopant through O, in which what changes is the group that leaves", "Si–OSi(OH)₃, with OH or CH₃ on the centre, in which what changes is the number of CH₃ groups on the centre", "M(OH)₃–OM(OH)₃, in which what changes is the element M", "M(OH)₃–OSi(OH)₃, in which what changes is the element M", "Si(OH)₃–OSi(OH)₃ with each etchant"], "structures_ang": {"the separate cluster": ["O -1.557 0.473 2.389", "Si -0.546 -0.387 1.442", "O -1.241 -1.705 0.764", "O 0.661 -0.760 2.476", "O -0.027 0.503 0.187", "Si 0.542 0.548 -1.333", "O -0.601 0.223 -2.450", "O 1.672 -0.627 -1.416", "O 1.112 2.045 -1.658", "H -2.380 0.815 2.008", "H -1.608 -2.391 1.341", "H 1.400 -1.299 2.157", "H -1.300 0.872 -2.620", "H 2.145 -0.771 -2.250", "H 1.728 2.463 -1.038"], "the reactants' complex": ["O 0.451 -2.099 -2.158", "Si -0.165 -2.048 -0.659", "O -1.495 -1.090 -0.668", "O -0.514 -3.566 -0.161", "O 0.931 -1.479 0.401", "Si 1.351 -0.688 1.749", "O 2.547 -1.436 2.565", "O 1.857 0.782 1.180", "O 0.143 -0.574 2.819", "O 2.047 -0.030 -2.981", "O -1.222 1.579 -1.345", "O -2.275 -0.130 1.719", "O -2.354 2.513 0.999", "O 1.253 1.733 -1.196", "H 1.004 -1.352 -2.490", "H -1.888 -0.836 0.210", "H -1.206 -4.066 -0.619", "H 3.423 -1.509 2.158", "H 2.183 1.449 1.804", "H -0.775 -0.389 2.487", "H 1.608 1.085 -1.883", "H 1.904 0.265 -3.896", "H 2.988 -0.267 -2.930", "H -1.382 0.613 -1.226", "H -1.627 1.994 -0.546", "H -2.399 0.835 1.543", "H -3.066 -0.428 2.195", "H -3.213 2.960 0.927", "H -1.808 3.100 1.546", "H 0.185 1.696 -1.254", "H 1.515 1.384 -0.289"], "saddle 1": ["O 2.114 1.529 -0.340", "Si 0.504 1.565 -0.714", "O 0.222 2.303 -2.146", "O -0.368 2.300 0.439", "O 0.130 0.016 -0.918", "Si -0.497 -1.455 -0.631", "O -1.073 -2.288 -1.921", "O -1.261 -1.639 0.829", "O 0.987 -2.235 -0.332", "O -0.815 0.584 2.479", "O -2.494 -0.390 -1.003", "O 2.726 -0.765 0.882", "O 1.698 -0.276 3.128", "O -2.203 1.243 -3.169", "H 2.564 2.333 -0.037", "H 0.366 3.257 -2.248", "H -2.735 0.199 -0.272", "H -0.447 -2.916 -2.314", "H -0.823 -2.258 1.434", "H 0.989 -3.179 -0.113", "H -1.179 -0.186 1.986", "H -0.553 1.783 1.266", "H -1.462 0.795 3.170", "H -2.441 0.194 -1.804", "H 2.645 0.111 0.402", "H 2.314 -0.599 1.835", "H 2.095 -1.411 0.400", "H 1.627 -1.058 3.698", "H 0.767 0.030 2.972", "H -2.050 0.736 -3.982", "H -1.346 1.678 -2.976"], "intermediate 1": ["O 1.953 1.904 0.096", "Si 0.472 1.612 -0.526", "O 0.342 2.390 -1.964", "O -0.722 2.136 0.457", "O 0.301 0.037 -0.857", "Si -0.492 -1.392 -0.781", "O -0.852 -2.206 -2.168", "O -1.228 -1.754 0.673", "O 0.969 -2.302 -0.512", "O -0.865 0.334 2.498", "O -2.235 -0.404 -1.103", "O 2.725 -1.615 1.050", "O 1.858 0.368 2.435", "O -2.015 1.317 -3.080", "H 2.111 1.497 0.976", "H 0.484 3.348 -2.010", "H -2.607 0.043 -0.326", "H -1.720 -2.045 -2.564", "H -0.758 -2.424 1.193", "H 0.922 -3.264 -0.613", "H -1.157 -0.452 1.984", "H -0.878 1.611 1.279", "H -1.433 0.382 3.282", "H -2.221 0.271 -1.852", "H 3.483 -1.280 0.539", "H 2.381 -0.839 1.629", "H 1.943 -1.919 0.346", "H 2.305 0.524 3.281", "H 0.886 0.322 2.628", "H -2.736 1.962 -3.142", "H -1.217 1.840 -2.849"], "saddle 2": ["O 0.506 -1.884 -2.750", "Si 1.132 -1.454 -1.309", "O 0.716 -2.491 -0.135", "O 2.758 -1.422 -1.421", "O 0.611 0.079 -0.889", "Si -1.102 0.760 -0.749", "O -2.831 1.519 -0.622", "O -1.136 0.665 0.887", "O -1.649 -0.524 -1.649", "O -4.656 0.258 0.699", "O 0.597 -1.058 2.143", "O 3.037 0.210 2.300", "O -0.675 2.160 -1.516", "O 2.246 1.546 0.131", "H -0.436 -1.641 -2.828", "H 0.669 -2.106 0.779", "H 3.177 -0.936 -2.148", "H -3.232 1.882 -1.429", "H -0.479 0.085 1.339", "H -2.600 -0.589 -1.817", "H 0.296 -1.419 2.990", "H -4.474 -0.696 0.728", "H -4.681 0.534 1.630", "H -3.549 1.024 -0.096", "H 1.479 -0.649 2.312", "H 3.813 -0.364 2.190", "H 3.227 0.749 3.086", "H 0.212 2.180 -1.903", "H 1.409 0.766 -0.423", "H 2.993 1.725 -0.465", "H 2.622 1.089 0.936"], "intermediate 2": ["O 0.239 -2.545 -1.865", "Si 1.033 -1.791 -0.664", "O 0.845 -2.537 0.760", "O 2.621 -1.726 -1.021", "O 0.472 -0.213 -0.523", "Si -1.275 0.432 -0.258", "O -2.996 1.132 -0.042", "O -1.034 0.711 1.337", "O -1.825 -1.053 -0.749", "O -4.596 1.328 -2.040", "O 0.972 -0.623 2.644", "O 3.398 0.535 2.079", "O -1.049 1.617 -1.384", "O 2.158 1.538 -0.105", "H -0.720 -2.360 -1.848", "H 0.900 -1.954 1.563", "H 2.905 -1.410 -1.892", "H -3.629 1.214 -0.841", "H -0.274 0.274 1.790", "H -2.780 -1.211 -0.732", "H 0.828 -0.788 3.588", "H -4.460 2.152 -2.536", "H -4.439 0.619 -2.686", "H -3.504 0.860 0.740", "H 1.862 -0.204 2.566", "H 4.082 -0.124 1.880", "H 3.811 1.152 2.706", "H -0.248 1.552 -1.924", "H 1.228 0.544 -0.367", "H 2.776 1.647 -0.845", "H 2.701 1.233 0.668"], "saddle 3": ["O 2.566 2.741 -1.351", "Si 1.249 1.785 -1.424", "O 0.005 2.649 -0.863", "O 1.082 1.275 -2.962", "O 1.515 0.456 -0.426", "Si 0.476 -1.150 -0.227", "O -0.483 -0.493 -1.409", "O 0.226 -0.650 1.342", "O 1.790 -2.061 -0.629", "O -1.366 1.583 1.191", "O -2.829 -2.434 0.672", "O -0.514 -2.618 0.017", "O 3.311 0.641 1.359", "O -3.474 0.052 0.287", "H 3.373 2.478 -1.819", "H -0.531 2.308 -0.097", "H 0.424 0.565 -3.069", "H -1.267 -0.996 -1.672", "H -0.165 -1.309 1.936", "H 2.575 -1.583 -0.932", "H -1.464 2.139 1.979", "H -0.769 0.840 1.448", "H 2.249 0.559 0.295", "H -3.108 -1.460 0.566", "H -2.920 -2.654 1.614", "H -0.385 -3.351 -0.607", "H -1.668 -2.546 0.346", "H 3.051 1.246 2.073", "H 4.143 1.003 1.012", "H -4.306 0.324 0.704", "H -2.784 0.662 0.646"], "intermediate 3": ["O -0.125 0.755 -2.181", "Si -0.422 1.550 -0.777", "O -2.033 1.494 -0.511", "O 0.022 3.115 -0.826", "O 0.230 0.736 0.504", "Si 2.122 0.058 0.629", "O 2.273 1.012 -0.733", "O 3.681 -0.624 0.667", "O 2.100 0.834 2.097", "O -0.995 -2.272 -0.096", "O -1.090 0.260 2.627", "O 1.364 -1.438 0.517", "O -1.199 -1.761 -2.579", "O -2.893 -0.764 0.848", "H 0.820 0.661 -2.392", "H -2.637 2.072 -1.001", "H 0.956 3.324 -0.981", "H 3.114 0.935 -1.206", "H 4.426 -0.013 0.745", "H 2.880 0.657 2.642", "H -1.064 -2.132 -1.118", "H -1.909 -0.130 2.248", "H -0.091 -1.897 0.193", "H -1.374 1.058 3.100", "H -0.312 0.593 1.370", "H -1.742 -1.717 0.316", "H 1.977 -2.189 0.551", "H -0.624 -2.289 -3.155", "H -0.817 -0.852 -2.581", "H -2.833 0.047 0.294", "H -3.806 -1.084 0.789"], "saddle 4": ["O -0.023 0.861 -2.202", "Si -0.468 1.596 -0.803", "O -2.087 1.474 -0.628", "O -0.098 3.183 -0.795", "O 0.194 0.769 0.448", "Si 2.228 -0.011 0.618", "O 2.345 0.819 -0.812", "O 3.804 -0.599 0.646", "O 2.134 0.848 2.026", "O -1.000 -2.204 -0.152", "O -1.112 0.313 2.631", "O 1.361 -1.443 0.605", "O -1.121 -1.642 -2.630", "O -2.902 -0.732 0.822", "H 0.939 0.685 -2.217", "H -2.683 2.119 -1.037", "H 0.802 3.466 -1.017", "H 3.223 0.791 -1.223", "H 4.080 -1.121 1.413", "H 2.955 0.854 2.542", "H -1.038 -2.030 -1.172", "H -1.920 -0.080 2.235", "H -0.109 -1.848 0.181", "H -1.412 1.106 3.102", "H -0.313 0.653 1.321", "H -1.757 -1.665 0.265", "H 1.917 -2.239 0.627", "H -0.544 -2.182 -3.193", "H -0.724 -0.739 -2.627", "H -2.862 0.069 0.252", "H -3.810 -1.070 0.776"], "the products' complex": ["O -1.083 -2.770 -2.725", "Si -0.604 -1.398 -1.983", "O -1.890 -0.457 -1.544", "O 0.354 -0.658 -3.062", "O 0.136 -1.742 -0.568", "Si -1.520 0.121 2.077", "O -0.407 0.708 3.102", "O -2.938 0.361 2.854", "O -1.338 -1.462 1.726", "O 2.169 -0.216 0.287", "O -1.440 0.992 0.670", "O 0.823 1.916 -0.184", "O 2.105 -0.358 2.980", "O 0.608 2.060 -2.779", "H -1.591 -3.427 -2.226", "H -2.533 -0.180 -2.216", "H 0.466 0.321 -3.009", "H 0.509 0.341 3.078", "H -3.763 0.153 2.391", "H -0.799 -1.683 0.929", "H 3.060 -0.315 -0.086", "H 0.945 -1.229 -0.298", "H 2.253 -0.311 1.272", "H -1.745 0.535 -0.156", "H -0.088 1.632 0.174", "H 1.437 1.112 -0.021", "H 0.734 2.025 -1.189", "H 2.783 0.153 3.451", "H 2.148 -1.251 3.362", "H -0.167 2.556 -3.091", "H 1.373 2.472 -3.215"], "saddle 5": ["O -2.227 0.437 1.540", "Si -1.721 -1.098 1.477", "O -3.067 -2.017 1.549", "O -0.747 -1.541 2.710", "O -0.925 -1.396 0.037", "Si 0.919 -0.739 -0.488", "O 0.985 -0.143 1.045", "O 1.317 -2.309 -0.764", "O 0.077 0.143 -1.627", "O 3.189 2.131 -0.554", "O -1.165 2.197 -0.215", "O 2.522 -0.162 -0.956", "O -2.248 -2.332 -1.965", "O 1.206 2.617 1.065", "H -1.871 1.116 0.909", "H -2.980 -2.966 1.721", "H 0.148 -1.163 2.626", "H 1.185 0.810 1.183", "H 0.630 -2.972 -0.604", "H 0.635 0.582 -2.288", "H 2.487 2.468 0.090", "H -1.475 -1.762 -0.741", "H 4.043 2.159 -0.089", "H -0.833 1.567 -0.895", "H -1.757 2.812 -0.674", "H 2.899 -0.510 -1.780", "H 2.908 1.028 -0.762", "H -2.931 -1.714 -2.271", "H -2.729 -3.145 -1.741", "H 0.319 2.689 0.635", "H 1.208 3.215 1.828"]}, "notes_on_the_results": {"doubts": ["For saddle 3: a further imaginary mode of 108i cm⁻¹ remained, though it was pushed along that mode and relaxed again."]}, "run_times": ["search by a learned potential (OrbMol-v2) plus a model of solvation (31 atoms): 805 s on 32 vCPUs (AMD EPYC).", "convergence of saddles, with the descents to their ends, by B3LYP-D4 in C-PCM water, in PySCF, 12 runs (31 atoms): 418 to 1,445 s each on 16 vCPUs (AMD EPYC, Intel Xeon).", "relaxation of the lowest candidates by B3LYP-D4 in C-PCM water, in PySCF, 6 runs (31 atoms): 45 to 605 s each on 16 vCPUs (AMD EPYC).", "vibrations by B3LYP-D4 in C-PCM water, in PySCF, 10 runs (31 atoms): 636 to 1,067 s each on 32 vCPUs (AMD EPYC, Intel Xeon).", "def2-TZVPD single points in PySCF, in four functionals in SMD water, and in ωB97M-V also in C-PCM and a vacuum, 16 runs (31 atoms): 503 to 1,109 s each on 8 vCPUs (AMD EPYC, Intel Xeon).", "search by a learned potential (OrbMol-v2) plus a model of solvation, 2 runs (15 to 16 atoms): 152 to 562 s each on 16 vCPUs (AMD EPYC).", "relaxation of the lowest candidates by B3LYP-D4 in C-PCM water, in PySCF (15 atoms): 308 s on 8 vCPUs (Intel Xeon).", "vibrations by B3LYP-D4 in C-PCM water, in PySCF (15 atoms): 172 s on 16 vCPUs (AMD EPYC).", "relaxation of the lowest candidates by B3LYP-D4 in C-PCM water, in PySCF, 3 runs (3 to 16 atoms): 17 to 140 s each on 4 vCPUs (AMD EPYC).", "vibrations by B3LYP-D4 in C-PCM water, in PySCF, 3 runs (3 to 16 atoms): 7 to 362 s each on 4 vCPUs (AMD EPYC).", "search by a learned potential (OrbMol-v2) plus a model of solvation, 2 runs (3 to 9 atoms): 10 to 208 s each on 4 vCPUs (AMD EPYC).", "def2-TZVPD single points in PySCF, in four functionals in SMD water, and in ωB97M-V also in C-PCM and a vacuum, 4 runs (3 to 16 atoms): 18 to 320 s each on 4 vCPUs (AMD EPYC, Intel Xeon)."]}